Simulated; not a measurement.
{"formula": "Bi2SnSe4", "space_group": "R-3m", "property": "quasiparticle band gap", "method": {"name": "G₀W₀ from r²SCAN, without phonons or spin–orbit coupling, but for the values that name the coupling", "program": "dft", "known_error": "In our tests on nine simple compounds of Tl, Pb or Bi, G₀W₀ from r²SCAN was 0.3 eV too wide on average with spin–orbit coupling."}, "notes": ["For the gap with spin–orbit coupling, each band edge is moved as the coupling moves it in r²SCAN.", "The DFT code gives the quasiparticle levels, and our own scripts extrapolate them in plane waves and k-points and interpolate them onto a denser mesh of k-points.", "Coordinates of k are in the reciprocal axes of the conventional cell.", "The remaining notes are on the crystal's structure and ground state.", "The ground state's two gaps alone don't show whether spin–orbit coupling has inverted the bands."], "structure": {"cell": {"a": 4.168, "c": 39.7}, "sites": [["Bi", "6c", 0, 0, 0.4265], ["Sn", "3a", 0, 0, 0], ["Se", "6c", 0, 0, 0.1318], ["Se", "6c", 0, 0, 0.2892]], "relaxed_in": "r²SCAN+rVV10", "starting_structure": "a calculated one, made by putting other elements into a structure from the Materials Project or the Crystallography Open Database and relaxing it with the learned potential PET-OMat"}, "values": {"band_gap_eV": 0.75, "gap_type": "direct", "valence_top_at": "zone-boundary point k = (0, 0, 1.5)", "conduction_bottom_at": "zone-boundary point k = (0, 0, 1.5)", "least_direct_gap_eV": 0.75, "numerical_error_eV": 0.06, "quasiparticle_weight_at_valence_top": 0.76, "quasiparticle_weight_at_conduction_bottom": 0.79, "gap_between_the_same_states_in_r²SCAN_eV": 0.6, "gap_between_the_same_states_with_bare_exchange_eV": 4.2, "band_gap_with_spin_orbit_eV": 0.26, "gap_type_with_spin_orbit": "direct, or nearly so", "least_direct_gap_with_spin_orbit_eV": 0.26}, "ground_state": {"method": "r²SCAN+rVV10", "program": "dft", "energy_above_hull_meV_per_atom": 10, "band_gap_eV": 0.57, "band_gap_with_spin_orbit_eV": 0.09, "magnetic_order": "none"}, "notes_on_the_results": {"notes": ["G₀W₀ starts from r²SCAN without rVV10, whose gap on this structure is 0.60 eV.", "On 98 k-points, with the screening and the empty bands cut off at 100 eV, G₀W₀'s gap is an unconverged 0.64 eV. Extrapolating the mesh, from 50 and 98 points, changes that by −0.01 eV. Extrapolating the basis, by runs with harder PAW files and cutoffs of up to 260 eV on a coarser mesh, and by a remainder that is fitted to higher cutoffs in small cells, changes it by +0.12 eV. The numerical error is about ±0.06 eV, mostly from the basis.", "G₀W₀ was first run on another pair of k-meshes, to place the band edges. The final two were chosen to include the k-points of those edges and of the ground state's least direct gap, where symmetry fixes them. The times include the first pair.", "With the coupling, r²SCAN's least direct gap is 0.11 eV. Its bands are taken not to be inverted, since the states on the gap's two sides don't exchange their weights on the elements."]}, "run_times": {"this_property": ["G₀W₀@r²SCAN quasiparticle energies with their ground state, 4 runs (7 atoms): from 8 s (4 k-points, 506 bands, 100 eV screening cutoff) to 25 s (4 k-points, 1,024 bands, 165 eV screening cutoff) on 4 vCPUs (AMD EPYC), summing to 66 s.", "G₀W₀@r²SCAN quasiparticle energies with their ground state, 2 runs (7 atoms): 13 s (64 k-points, 506 bands, 100 eV screening cutoff) and 19 s (4 k-points, 1,961 bands, 260 eV screening cutoff) on 16 vCPUs.", "r²SCAN+rVV10 single point with band energies, 2 runs (7 atoms, 128 k-points): 7 s (bands at 1 k-point) and 10 s (bands at 8 k-points) on 4 vCPUs (Intel Xeon 6975P-C).", "G₀W₀@r²SCAN quasiparticle energies with their ground state, 2 runs (7 atoms, 506 bands, 100 eV screening cutoff): 63 s (50 k-points) and 2.5 min (98 k-points) on 4 vCPUs (Intel Xeon).", "r²SCAN+rVV10 single point with band energies (7 atoms, 128 k-points, bands at 18 k-points): 7 s on 4 vCPUs (Intel Xeon).", "r²SCAN single point, 2 runs (7 atoms): 8 s (64 k-points) and 8 s (196 k-points) on 4 vCPUs (AMD EPYC).", "r²SCAN single point with band energies, 3 runs (7 atoms, 128 k-points): from 11 s (bands at 7 k-points) to 21 s (bands at 89 k-points) on 4 vCPUs (AMD EPYC), summing to 45 s.", "r²SCAN+SOC single point with band energies, 2 runs (7 atoms, 100 k-points): 19 s (bands at 8 k-points) and 41 s (with a search for the band edges over many further k-points) on 4 vCPUs (AMD EPYC).", "r²SCAN single point with band energies, 2 runs (7 atoms): 7 s (100 k-points, bands at 8 k-points) and 8 s (128 k-points, bands at 1 k-point) on 4 vCPUs.", "Together these used 38 vCPU-minutes."]}}